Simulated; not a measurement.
{"formula": "La2RuSn2", "space_group": "C2/m", "property": "electric field gradients and quadrupole couplings", "method": {"name": "r²SCAN", "program": "dft", "known_error": "In our tests on 74 crystals, none a known magnet or with a U, 83 quadrupole couplings lay typically 10% from the measured ones, but small ones can be far off, and in four salts with nearly degenerate d orbitals Fe's Mössbauer splittings were mostly 1.6 to 3 times too large."}, "notes": ["The gradients are for atoms at rest. Vzz is the tensor's principal value of largest size. A coupling is the size of eQVzz/h, for the isotope's tabulated quadrupole moment Q (Stone, IAEA, INDC(NDS)-0833, 2021). A site's number counts its element's sites in the structure's order.", "Spin–orbit coupling is left out, which can move the gradients at and beside Sn. In our tests it moved some heavy elements' by next to nothing, and Bi's in Bi₂Se₃ by over half.", "The gradients are those of the magnetic state, whose order, uneven filling of the orbitals or slight distortion can give a site a gradient or an asymmetry that the structure's symmetry forbids. Where it makes a site's atoms differ, the largest is given. An NQR line leaves out the hyperfine field of that order, which would split it."], "caution": "Some of these results are doubtful; see the notes after them.", "values": {"sites": {"La1": {"Vzz_1e21_V_per_m2": 4.82, "asymmetry": 0.64, "Vzz_axis": "at 36° to its shortest bond (to Ru)", "isotope": "139La", "quadrupole_coupling_size_MHz": 24.0, "highest_NQR_line_MHz": 4.92}, "La2": {"Vzz_1e21_V_per_m2": -4.6, "asymmetry": 0.69, "Vzz_axis": "towards a neighbouring Sn", "isotope": "139La", "quadrupole_coupling_size_MHz": 22.9, "highest_NQR_line_MHz": 4.66}, "Ru": {"Vzz_1e21_V_per_m2": -4.79, "asymmetry": 0.68, "isotope": "101Ru", "quadrupole_coupling_size_MHz": 53.3, "highest_NQR_line_MHz": 14.9}, "Sn1": {"Vzz_1e21_V_per_m2": 13.3, "asymmetry": 0.69}, "Sn2": {"Vzz_1e21_V_per_m2": 13.9, "asymmetry": 0.21}}}, "structure": {"cell": {"a": 11.783, "b": 4.696, "c": 11.538, "beta": 120.52}, "sites": [["La", "4i", -0.0087, 0, 0.1661], ["La", "4i", 0.1856, 0, 0.603], ["Ru", "4i", 0.2764, 0, 0.1167], ["Sn", "4i", 0.3419, 0, 0.9265], ["Sn", "4i", 0.4976, 0, 0.6327]], "relaxed_in": "r²SCAN", "starting_structure": "a guess, made by putting other elements into a structure that a learned potential had relaxed, and scaling its cell"}, "ground_state": {"method": "r²SCAN", "program": "dft", "energy_above_hull_meV_per_atom": 76, "magnetic_order": "ferromagnetic", "kind_of_order_is_decided_in_this_method": false}, "notes_on_the_results": {"notes": ["At Ru, Sn1 and Sn2, a coarser mesh of k-points may change the gradient by up to a quarter, or by 0.04 × 10²¹ V/m² where it is small.", "The remaining notes are on the crystal's structure and ground state.", "The magnetic order is undecided, since the lowest states are too close to rank with confidence. DFT often gives a metal weak moments that the real one lacks, so this one's may not be real."]}, "run_times": {"this_property": ["r²SCAN single point with electric field gradients, 2 runs (10 atoms, spin-polarised): 2.0 min (800 k-points) and 3.0 min (1,512 k-points) on 16 vCPUs (AMD EPYC)."]}}